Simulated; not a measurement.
{"formula": "Ca3Pu2TaN6", "space_group": "C2/m", "property": "electric field gradients and quadrupole couplings", "method": {"name": "r²SCAN", "program": "dft", "known_error": "In our tests on 74 crystals, none a known magnet or with a U, 83 quadrupole couplings lay typically 10% from the measured ones, but small ones can be far off, and in four salts with nearly degenerate d orbitals Fe's Mössbauer splittings were mostly 1.6 to 3 times too large."}, "notes": ["The gradients are for atoms at rest. Vzz is the tensor's principal value of largest size. A coupling is the size of eQVzz/h, for the isotope's tabulated quadrupole moment Q (Stone, IAEA, INDC(NDS)-0833, 2021). A site's number counts its element's sites in the structure's order.", "Spin–orbit coupling is left out, which can move the gradients at and beside Pu and Ta. In our tests it moved some heavy elements' by next to nothing, and Bi's in Bi₂Se₃ by over half.", "The gradients are those of the magnetic state, whose order, uneven filling of the orbitals or slight distortion can give a site a gradient or an asymmetry that the structure's symmetry forbids. Where it makes a site's atoms differ, the largest is given. An NQR line leaves out the hyperfine field of that order, which would split it.", "The remaining notes are on the crystal's structure and ground state.", "A partly filled 5f shell has several states in r²SCAN, and a calculation can end in one that is up to 0.1 eV per atom above the lowest, with another gap and another ranking of the magnetic orders. In our tests, r²SCAN's volumes for metals with moments on plutonium ran from 6% too small to 10% too large.", "The ground state's moments on plutonium are the spins alone, without the orbital moments that spin–orbit coupling brings. The real moments on plutonium, and their order, may be quite different, and in many such metals they vanish.", "DFT can miss strong correlation in the 5f bands of plutonium, so the real states at the Fermi level may be quite different.", "r²SCAN can give a metal moments that are too large, or that the real one lacks, and can choose the wrong order."], "caution": "Some of these results are doubtful; see the notes after them.", "values": {"sites": {"Ca1": {"Vzz_1e21_V_per_m2": 3.37, "asymmetry": 0.86, "isotope": "43Ca", "quadrupole_coupling_size_MHz": 3.32, "highest_NQR_line_MHz": 0.655}, "Ca2": {"Vzz_1e21_V_per_m2": -2.29, "asymmetry": 0.09, "isotope": "43Ca", "quadrupole_coupling_size_MHz": 2.25, "highest_NQR_line_MHz": 0.483}, "Pu": {"Vzz_1e21_V_per_m2": null}, "Ta": {"Vzz_1e21_V_per_m2": -5.29, "asymmetry": 0.13, "isotope": "181Ta", "quadrupole_coupling_size_MHz": 405, "highest_NQR_line_MHz": 86.7}, "N1": {"Vzz_1e21_V_per_m2": 0.88, "asymmetry": 0.2, "Vzz_axis": "towards a neighbouring Ta", "isotope": "14N", "quadrupole_coupling_size_MHz": 0.437, "highest_NQR_line_MHz": 0.35}, "N2": {"Vzz_1e21_V_per_m2": 1.21, "asymmetry": 0.42, "Vzz_axis": "at 13° to its shortest bond (to Ta)", "isotope": "14N", "quadrupole_coupling_size_MHz": 0.598, "highest_NQR_line_MHz": 0.511}}}, "structure": {"cell": {"a": 5.912, "b": 10.2, "c": 5.93, "beta": 109.05}, "sites": [["Ca", "2a", 0, 0, 0], ["Ca", "4g", 0, 0.3373, 0], ["Pu", "4h", 0, 0.166, 0.5], ["Ta", "2d", 0, 0.5, 0.5], ["N", "4i", 0.2686, 0, 0.717], ["N", "8j", 0.2261, 0.346, 0.7146]], "relaxed_in": "r²SCAN", "starting_structure": "a calculated one from the Alexandria database"}, "ground_state": {"method": "r²SCAN", "program": "dft", "energy_above_hull_meV_per_atom": 19, "magnetic_order": "ferromagnetic"}, "notes_on_the_results": {"notes": ["In 10²¹ V/m², Vzz comes out as +37.2 (asymmetry 0.45) at Pu. That isn't given as a value, since the f shell may be partly filled, and this calculation can't be relied on for which of its orbitals are filled.", "By Löwdin's projections, N1's p orbital along the axis of Vzz holds 1.38 electrons, and the two across it 1.39 each on average; N2's p orbital along the axis of Vzz holds 1.37 electrons, and the two across it 1.39 each on average. These counts move charge from anions to cations, so they compare only between sites with like neighbours, and to about 0.03 electron. In our tests an imbalance of under 0.2 electron followed the gradient poorly.", "At Ca1, Ca2 and Ta, a coarser mesh of k-points may change the gradient by up to a quarter, or by 0.04 × 10²¹ V/m² where it is small.", "Where the asymmetry is near 1, Vzz's sign and axis say little."]}, "run_times": {"this_property": ["r²SCAN single point with electric field gradients, 2 runs (12 atoms, spin-polarised): 91 s (525 k-points) and 3.2 min (1,200 k-points) on 16 vCPUs (Intel Xeon).", "r²SCAN single point (12 atoms, 640 k-points, spin-polarised): 6.0 min on 16 vCPUs (Intel Xeon).", "Together these used 2.8 vCPU-hours."]}}